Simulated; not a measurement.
{"title": "Selective deposition: HfCl₄ [hafnium tetrachloride] on a layer of the inhibitor hexyne [3-hexyne] on bare Co(0001)", "layer": {"each_molecule_binds_by": "hexyne → C₆H₉* + ½ H₂", "molecules_in_the_full_cell": 5, "molecules_per_nm2": 3.4, "note": "The layer is taken as given here, whether or not it would form and last at a process's temperature."}, "notation": "A star marks what is bound to the surface, and an inhibitor's group is written as its formula in square brackets.", "series": [{"series": "Selective deposition: HfCl₄ [hafnium tetrachloride] on a layer of hexyne [3-hexyne] on each surface", "what_changes": "the surface"}, {"series": "Selective deposition: each precursor on a layer of hexyne [3-hexyne] on bare Co(0001)", "what_changes": "the precursor"}, {"series": "Selective deposition: HfCl₄ [hafnium tetrachloride] on a layer of each inhibitor on bare Co(0001)", "what_changes": "the inhibitor"}], "method": {"slab": "The slab was cut from the bulk crystal, with 4 atomic layers. The lowest 2 are held at the bulk's places. Its pattern was then repeated in a wider cell. Learned potentials proposed the layer's packing. For this record DFT relaxed all but the 56 held atoms of the slab's 187 (Co₁₁₂C₃₀H₄₅), in a periodic cell of 13.03 by 13.03 Å at 120° (1.47 nm²) that is 27.5 Å high. Those atoms and that height are the full layer's.", "dft": "Plane-wave PAW DFT, with a cutoff of 510 eV (around which the plane waves fade out), a 2×2 mesh of k-points shifted from Γ by 0.5 and 0.5 of a step, Gaussian smearing of 0.2 eV and a dipole correction. Each gas is one molecule in a box, at the same cutoff. Structures were converged on r²SCAN+rVV10's own forces, to 0.05 eV/Å, or at worst 0.1, unless a doubt says otherwise, by our optimiser, in which a learned potential only chooses the next point. Each energy is then a single point with a search for lower electronic states, magnetic ones included. That search keeps the slab's magnetic order. The values in optB88-vdW and rev-vdW-DF2 are such single points on r²SCAN+rVV10's structures, and not those methods' own minima or saddles.", "search": "The structures were proposed by the potential PET-OMat (PET-OMat-S 1.0, learned from PBE with spin), with D3(BJ) added. For binding, the whole precursor was dropped on the layer from up to 30 starts, and the lowest were briefly annealed with the layer. A reaction's own start counts as bound too, unless the potential's way in to it has a hump that would hinder it. A lower start behind such a hump is noted, or listed as a reaction if it binds by over 1.8 eV. Each search's energies count from the lowest, in DFT, of a few forms of the layer alone, among them any lower one that it had itself made. These reactions were searched, unless a note says otherwise: the sort that is fastest on the clean face and up to two others, at the roomiest places that the layer leaves, and the likeliest of a few sorts of attack on the inhibitor. For each, the precursor was lowered into the layer from up to 30 starts, held with its bonds half made, and annealed. The lowest structures were climbed to saddles, or scanned along those bonds. Where the top was low, the precursor was also drawn back out by stages, to look for a higher point on its way in. DFT then converged the best path's top and its products, but didn't follow the path between them. A saddle has a negative curvature in DFT along the reacting bonds, and may have soft unstable motions besides. Where none was reached, the top is a structure that springs held, without the springs' energy, which can lie above or below the true saddle. Where the way in has a top too, the values are for the one whose free energy at 500 K is estimated to be higher, and each rate takes whichever is higher by its own method and temperature. A second learned potential also annealed some of the best structures, and its structure is used where DFT found that clearly lower. A lower pose or path, or another reaction altogether, may exist.", "states": "All of these are r²SCAN+rVV10's, unless a key names another method. An atom's number is its place in the cell, and a bonded neighbour is any atom within about 1.3 times the sum of the covalent radii, which at a saddle can be a mere contact. Energies count from the surface before the step, with any arriving gas far away. Atoms' moments are Hirshfeld's. The dipole is the whole cell's, and is positive where its positive end is on top. The room above a site is the mean distance to the inhibitors' nearest heavy atom from points 1.5, 3 and 4.5 Å above it, each counted up to 6 Å. Positions are those of the precursor and the atoms that hold it, with the vacuum along +z.", "rates": "Rates are by transition-state theory, from each named method's energies on r²SCAN+rVV10's structures, with a value for each temperature. The spread is the range of the methods' logarithms. rev-vdW-DF2 and optB88-vdW are close kin, so their agreement shows little. Gases are ideal, with their translation, rigid rotation, symmetry number and spin. Vibrations from the clean face are r²SCAN+rVV10's harmonic ones for the same sort of state without the inhibitor, so they leave out any entropy that crowding takes. Estimated vibrations come from a rule of ours, which turns a gas's rigid motions into soft vibrations and is fitted to calculated ones, so their prefactors are only typical ones. On 919 calculated states, most of them outside that fit, it misses the free energy's thermal part by 12% on average (about 13-fold in a rate at 280 °C), and by far more with bulky ligands, so it's shifted to match a like calculated state where there is one. Every site is taken to cover 0.2 nm², to match the calculated one, to ignore its neighbours and to trap each molecule that strikes it while it's empty. Desorption follows from that by detailed balance. “At once” marks a constant over kT/h, about 10¹³ s⁻¹, where this theory fails and no spread is given. A reaction's rate is how fast an unreacted site is converted for good, if that were its only reaction. A product can fall back until its by-product leaves, or until a further step uses it up, which is assumed to take a second. Only the time that a site spends unreacted is counted, so a rate can exceed that step's. The rate includes the wait for a molecule, so it can't exceed the collisions, and methods that all reach that limit may still differ on the barrier. Tunnelling, other conformers and a weakly bound molecule's free gliding are left out, so the spread isn't the whole error. These are single steps on an ideal face, and not rates of growth."}, "known_errors": ["This method's transition states missed our check against measurements: r²SCAN+rVV10 put 18 of 19, mostly of small molecules on silicon and metals, lower against the gas than experiments do, and was off by 0.38 eV on average (76% of their mean size, or 3.7 decades in a rate at 250 °C), and rev-vdW-DF2 by 0.30 eV (59%). A second check judged r²SCAN+rVV10's mean errors by pass marks that we fixed beforehand. Its measurements are mostly of small molecules, and its desorptions mostly of weakly bound ones, near 200 K. The 55 free-energy barriers to desorption from metals were 22% off, mostly too high, which passes, but is no better than guessing one value for all (rev-vdW-DF2 was 30% off, mostly too low, and misses). Without Au and Ag r²SCAN+rVV10's error is 32%, which would miss. The 31 on bare oxides and graphite were 18% off, which passes (rev-vdW-DF2 was 29% off, and misses). The 20 prefactors of desorption were 1.5 decades off, mostly too high, which only just passes, but is no better than guessing one value for all. The 16 free-energy barriers to a first reaction on metals were 26% off, mostly too low, which misses (rev-vdW-DF2 was 26% off, mostly too low, and misses). The 14 free-energy barriers to a layer's decomposition on metals were 51% off, mostly too high, which misses, and is no better than guessing one value for all (rev-vdW-DF2 was 50% off, and misses). The worst was four times too high, in a perfect layer that left its fragments no free site, and 3 more layers gave no value. The 10 chances that a precursor reacts at a collision were 4.2 decades off, too high in 8, which misses, and is no better than guessing one value for all (rev-vdW-DF2 was 4.0 decades off, too high in 8, and misses). About half of those references are our estimates from the dose that saturates a face, whereas the calculation is for its best site. The 12 chances that H₂ or CH₄ reacts at a collision with a metal were 1.6 decades off, too high in 12, which passes (rev-vdW-DF2 was 1.0 decades off, too high in 10, and passes). The 43 full layers' densities were 27% off, which misses. On metals the outcome was right for 42 of 43 molecules that react on heating, and 18 of 27 that leave whole, which misses. Another 5 of its slowest cases hadn't ended. No rate was checked for a precursor of Mo, Ru or Hf, on a native oxide, or for any precursor on a layer.", "The layer is one packing in a small periodic cell, on an ideal slab, and a missing molecule repeats in every cell. A real layer has a range of gaps, and boundaries and dirt, and can spread aside to make room. A co-reactant can also change it, as by hydrolysing a silane's remaining ligands. So these numbers don't say whether a real film grows. No barrier in a layer has been checked against a measurement.", "Forty cases on layers were searched again, from another seed and with twice the effort. In r²SCAN+rVV10, 76 bound states moved by 0.06 eV on average (5% of the binding), and three were lower by 0.2 to 0.9 eV. 126 reactions' tops moved by 0.15 eV (13% of their mean distance from the gas's level): 12 were lower by 0.2 to 1.3 eV, and 14 higher by 0.2 to 1.0. So the fastest rate at 250 °C moved over a hundredfold on 17 of 75 faces. Both searches share their potentials and their rules for sites, and can miss the same path.", "Outside the rates, energies are electronic ones, extrapolated to no smearing, with no zero-point, thermal or entropy terms and no spin–orbit coupling. They hold for this slab and coverage, and the slab's size wasn't varied for this case.", "These are calculated steps on ideal slabs, and no forecast of whether or where a film grows, even where the methods agree. A rule that we built on such steps called 22 of 50 published cases of selective deposition rightly (44%), where always saying “no selectivity” gets 25."], "on_the_full_layer": {"the_layer_alone": {"room_above_the_roomiest_site_Å": 2.6, "moments_muB": {"cell": 197.44}, "work_function_eV": 3.31, "cell's_moment_by_method_muB": {"r²SCAN+rVV10": 197.4, "rev-vdW-DF2": 178.7, "optB88-vdW": 177.7}, "dipole_e_Å": 1.5}, "binding": {"value": {"quantity": "adsorption energy of the whole precursor, which is negative where it binds", "eV": {"r²SCAN+rVV10": -0.42, "optB88-vdW": -0.53, "rev-vdW-DF2": -0.36}, "agreement": "The slab's 3 methods with dispersion agree on the sign, and span 0.17 eV, or 40% of r²SCAN+rVV10's value."}, "held_by": "no bond or hydrogen bond, going by distances", "shortest_distances_Å": {"its Cl to an inhibitor's H": 2.87}, "height_of_its_Hf_above_the_undisturbed_layer's_highest_heavy_atom_Å": 2.5, "bader_charge_of_the_bound_molecule_e": 0.01}, "reactions": [{"sort": "scission of its Hf–Cl bond", "equation": "HfCl₄ → HfCl₃* + Cl*", "outcome": "Its products didn't keep their bonds as DFT relaxed them."}], "not_searched": ["No attack on the inhibitor was searched, since none of the usual sorts suits it and this precursor."], "rates": {"celsius": [150, 250, 350], "gas_pressure_Pa": 10, "log10_collisions_with_a_site_per_second": [4.2, 4.1, 4.1], "the_whole_molecule": {"vibrations": "estimated", "entropy_of_adsorption_J_per_mol_K_at_250_C_and_1_bar": -164, "desorption": {"log10_rate_constant_per_second": {"r²SCAN+rVV10": [12.8, "at once", "at once"], "rev-vdW-DF2": ["at once", "at once", "at once"], "optB88-vdW": [11.4, 12.4, 13.1]}}, "log10_share_of_sites_taken_if_it_did_not_react": {"r²SCAN+rVV10": [-8.6, -9.4, -9.9], "rev-vdW-DF2": [-9.4, -10.0, -10.4], "optB88-vdW": [-7.3, -8.3, -9.0], "spread": [2.1, 1.7, 1.4]}}}, "notes_on_the_results": {"doubts": ["No reaction with lasting products was found, which doesn't show that there is none."]}}, "on_the_layer_with_one_molecule_missing": {"the_layer_alone": {"room_above_the_roomiest_site_Å": 3.7, "moments_muB": {"cell": 197.78}, "work_function_eV": 3.44, "cell's_moment_by_method_muB": {"r²SCAN+rVV10": 197.8, "rev-vdW-DF2": 180.1, "optB88-vdW": 179.2}, "dipole_e_Å": 1.39}, "binding": {"value": {"quantity": "adsorption energy of the whole precursor, which is negative where it binds", "eV": {"r²SCAN+rVV10": -0.66, "optB88-vdW": -0.78, "rev-vdW-DF2": -0.55}, "agreement": "The slab's 3 methods with dispersion agree on the sign, and span 0.23 eV, or 35% of r²SCAN+rVV10's value."}, "held_by": "no bond or hydrogen bond, going by distances", "shortest_distances_Å": {"its Hf to an inhibitor's H": 3.27}, "height_of_its_Hf_above_the_undisturbed_layer's_highest_heavy_atom_Å": 1.1, "bader_charge_of_the_bound_molecule_e": -0.04}, "reactions": [{"sort": "scission of its Hf–Cl bond", "equation": "HfCl₄ → HfCl₃* + Cl*"}], "not_searched": ["No attack on the inhibitor was searched, since none of the usual sorts suits it and this precursor."], "rates": {"celsius": [150, 250, 350], "gas_pressure_Pa": 10, "log10_collisions_with_a_site_per_second": [4.2, 4.1, 4.1], "the_whole_molecule": {"vibrations": "estimated", "entropy_of_adsorption_J_per_mol_K_at_250_C_and_1_bar": -164, "desorption": {"log10_prefactor_per_second_at_250_C": 16.5, "arrhenius_activation_energy_eV_at_250_C": {"r²SCAN+rVV10": 0.55, "rev-vdW-DF2": 0.44, "optB88-vdW": 0.66}, "log10_rate_constant_per_second": {"r²SCAN+rVV10": [9.9, 11.2, 12.0], "rev-vdW-DF2": [11.2, 12.2, 12.9], "optB88-vdW": [8.6, 10.1, 11.1], "spread": [2.6, 2.1, 1.8]}}, "log10_share_of_sites_taken_if_it_did_not_react": {"r²SCAN+rVV10": [-5.8, -7.1, -8.0], "rev-vdW-DF2": [-7.1, -8.1, -8.8], "optB88-vdW": [-4.4, -6.0, -7.0], "spread": [2.7, 2.1, 1.8]}}, "reactions": [{"equation": "HfCl₄ → HfCl₃* + Cl*"}]}}, "run_times": ["annealing of the layer with the learned potential PET-OMat and D3(BJ), 2 runs (172 to 187 atoms): 346 to 736 s each on 16 vCPUs (AMD EPYC).", "search for the precursor's poses on the layer with the learned potential PET-OMat and D3(BJ), 2 runs (177 to 192 atoms): 609 to 745 s each on 16 vCPUs (AMD EPYC).", "search for the precursor's reaction in the layer with the learned potential PET-OMat and D3(BJ), 2 runs (177 to 192 atoms): 2,611 s each on 16 vCPUs (AMD EPYC).", "r²SCAN+rVV10 relaxation of a molecule in the DFT code, with the learned potential PET-MAD choosing the steps (5 atoms): 25 s on 8 vCPUs (AMD EPYC).", "r²SCAN+rVV10 single point of a molecule in the DFT code, with a search for lower electronic states (5 atoms): 30 s on 8 vCPUs (AMD EPYC).", "r²SCAN+rVV10 relaxation, with the learned potential PET-OMat choosing the steps, 9 runs (172 to 192 atoms): 577 to 5,868 s each on 32 vCPUs (AMD EPYC, Intel Xeon).", "anneals by molecular dynamics, and relaxations with a learned potential, and not DFT, 4 runs (177 to 192 atoms): 140 to 183 s each on one shared H100.", "r²SCAN+rVV10 single point, with a search for lower electronic states, 7 runs (172 to 192 atoms): 483 to 2,688 s each on 32 vCPUs (AMD EPYC, Intel Xeon).", "rev-vdW-DF2 single point, with a search for lower electronic states, 7 runs (172 to 192 atoms): 260 to 965 s each on 32 vCPUs (AMD EPYC, Intel Xeon).", "optB88-vdW single point, with a search for lower electronic states, 7 runs (172 to 192 atoms): 340 to 976 s each on 32 vCPUs (AMD EPYC, Intel Xeon).", "rev-vdW-DF2 single point of a molecule in the DFT code, with a search for lower electronic states (5 atoms): 24 s on 8 vCPUs (AMD EPYC).", "optB88-vdW single point of a molecule in the DFT code, with a search for lower electronic states (5 atoms): 24 s on 8 vCPUs (AMD EPYC).", "r²SCAN+rVV10 search for a saddle in the DFT code, with the learned potential PET-OMat choosing the steps (177 atoms): 2,163 s on 32 vCPUs (Intel Xeon).", "r²SCAN+rVV10 held relaxation, with the learned potential PET-OMat choosing the steps (177 atoms): 958 s on 32 vCPUs (Intel Xeon)."]}